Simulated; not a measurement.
{"formula": "Ni4Ge3Si", "space_group": "P2_1/m", "property": "surface energy and work function", "of": {"face": "(1 0 0)", "terminations": ["2 Ge, with Ni at 0.90 Å beneath it as cut", "GeSi, with 4 Ni at 0.99 Å beneath it as cut"]}, "method": {"name": "r²SCAN on a slab", "program": "dft", "known_error": "In our r²SCAN tests, work functions were 0.2 eV too low on average and up to 0.7 (37 faces of 16 crystals), and five elements' mean surface energies within 21% of measurement; compounds' are untested."}, "notes": ["The slab has no spin, so any moment that Ni would take up at the face is left out.", "The surface stress is rough: in our test on one face of a metal, it went from 0.8 to 1.9 N/m with the mesh and the thickness.", "The slab's two sides differ, so its energy and stress are their means, and any pair of numbers is in the order of the terminations.", "The slab is bare and stoichiometric. A learned potential (PET-OMat) chose its cut and starting positions, from which r²SCAN relaxed it, with its middle held. A reconstruction may have been missed, and no other thickness was tried."], "structure": {"cell": {"a": 5.28, "b": 3.406, "c": 11.514, "beta": 90.03}, "sites": [["Ni", "2e", 0.001, 0.25, 0.0984], ["Ni", "2e", 0.482, 0.25, 0.1567], ["Ni", "2e", 0.502, 0.25, 0.6577], ["Ni", "2e", 0.9933, 0.25, 0.5986], ["Ge", "2e", 0.3103, 0.25, 0.4579], ["Ge", "2e", 0.3122, 0.25, 0.9554], ["Ge", "2e", 0.8114, 0.25, 0.2903], ["Si", "2e", 0.8144, 0.25, 0.7921]], "relaxed_in": "r²SCAN", "starting_structure": "an ordered model of a disordered alloy, made by putting other elements into a structure from the Materials Project or the Crystallography Open Database and relaxing it with the learned potential PET-OMat", "slab": {"atoms": 32, "thickness_A": 10.6, "surface_cell": {"a": 3.41, "b": 11.51, "gamma": 90.0}}}, "values": {"mean_surface_energy_J_per_m2": 2.05, "work_function_eV": [4.74, 4.86], "mean_tensile_surface_stress_averaged_over_directions_N_per_m": 2.2, "outer_atoms_move_out_from_slab_middle_A": [{"Ge": -0.06}, {"Si": -0.17, "Ge": -0.03}]}, "ground_state": {"method": "r²SCAN", "program": "dft", "energy_above_hull_meV_per_atom": 21, "magnetic_order": "none"}, "notes_on_the_results": {"notes": ["The cut breaks 22.9 Ni–Ge (2.32 to 2.45 Å), 10.2 Ni–Ni (2.63 to 2.82 Å) and 7.6 Ni–Si (2.26 to 2.39 Å) bonds per nm², for the two new faces together.", "Another cut of this face gives 1.92 J/m²."]}, "run_times": {"this_property": ["The learned potential PET-OMat, first guess at the structure, which DFT may not use (16 atoms): 7 s on 4 vCPUs (AMD EPYC).", "The learned potential PET-OMat, screening and relaxations of candidate slabs, 4 runs (at most 112 atoms): from 50 s (1 face) to 3.2 min (14 faces) on 16 vCPUs, summing to 6.6 min.", "r²SCAN relaxation in a fixed cell, 5 runs (cell with vacuum, 5 steps): from 15 s (16 atoms, 77 k-points) to 62 s (32 atoms, 44 k-points) on 16 vCPUs (AMD EPYC), summing to 2.9 min.", "r²SCAN single point, 8 runs: from 14 s (16 atoms, 176 k-points, cell with vacuum) to 68 s (48 atoms, 80 k-points, cell with vacuum) on 16 vCPUs (AMD EPYC), summing to 4.8 min.", "Together these used 3.8 vCPU-hours.", "These runs were for 5 cuts of its faces together."]}}